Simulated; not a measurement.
{"material": "amorphous SiO₂/largely crystalline HfO₂ with an oxide layer of 50% Nb and 50% Tm, at 10.9×10¹⁴ cations/cm²", "family": "thinner and thicker dipole layers between amorphous silica and largely crystalline hafnia", "design": {"dopant": "Nb", "codopant": "Tm", "share": 50, "cations": 12}, "added_cations_1e14_per_cm2": {"Nb": 5.44, "Tm": 5.44}, "method": "Learned potentials made this structure. NEP89 quenched the two films, and PET-MAD relaxed them, and then, with every mass set to 25 u, melted the middle of the stack at 5000 K, held it at 3200 K for 4.5 ps, cooled it to 1400 K in 9 ps and then to 100 K, and relaxed it. r²SCAN in our DFT code at 500 eV (PAW, Γ point, dipole correction) then relaxed it for up to 12 steps, towards 0.12 eV/Å. Atoms tagged 0 stayed where the potentials put them, and those tagged 2 moved as one body. The undoped stacks' and crystalline oxides' values were calculated beforehand in our DFT code, with the same PAW files. A threshold shift is the vacuum step of a blank, which is the same stack with a layer of HfO₂, less this stack's. The learned potential is poor for open 4f shells, so it melted Lu in place of Tm, and only the DFT relaxation tells the two apart. There Tm is trivalent, with its 4f electrons held in the core, so their levels are left out of the gap. The blank's layer has as many cations as this one. What HSE06 adds to the blank is taken from a blank with eight. No cell was tested for whether bonds still join the silica to the hafnia.", "check_against_measurements": "At this dose the method failed its check. With La, Al and Y, mean shifts from the blank were 0.37 V off, where predicting no shift gives 0.29, though the three came out in the measured order. From the stack with no layer, which wasn't the check's zero, they were 0.20 V off. The measured values were interpolated or scaled from other doses, and the other elements and quantities are unchecked at this one. No measured shift was compared for Nb. No measured shift was compared for Tm.", "limits": "There is no silicon channel, gate metal or fixed charge, and the layer was put at the interface by hand. The potentials have no explicit long-range electrostatics. PET-MAD's energies favour large dipoles more than r²SCAN's do, so it probably exaggerates differences between layers. The slab's free faces can set its gap. The melt's height is fixed by an assumed volume for each oxide, which the added thickness mostly repeats.", "note": "This is one small glass. Its step scatters from glass to glass by 0.6 to 1.2 V, depending on the layer, so only the mean of many is a prediction. A state's shares are as our DFT code divides it among the atoms, and another division would give other shares.", "caution": "Some of these results are doubtful; see the notes after them.", "zero_of_the_shifts": "The blank only adds HfO₂ to HfO₂, which should shift nothing, yet its vacuum step lies 0.41 ± 0.05 V from that of the stack with no layer, for an unknown cause. So the zero of these shifts is unsure by about that much, and those from the blank were mostly more negative than the measured ones. This layer's mean shift is negative from the blank and positive from the stack with no layer, so the calculation doesn't show which way it moves a threshold.", "threshold_shift_of_all_cells_V": {"mean": -0.107, "standard_error": 0.078, "cells": 128, "mean_from_the_stack_with_no_layer": 0.303}, "r2SCAN": {"vacuum_step_hafnia_less_silica_eV": -1.984, "slab_gap_eV": 2.581, "highest_filled_state_shares": {"O": 0.94, "Si": 0.04, "Hf": 0.0, "Nb": 0.01, "Tm": 0.0}, "lowest_empty_state_shares": {"O": 0.31, "Si": 0.0, "Hf": 0.05, "Nb": 0.63, "Tm": 0.01}, "threshold_shift_V": 0.068, "largest_force_left_eV_per_angstrom": 0.238, "dopants": {"Nb": {"effective_coordination_number": 4.71, "oxygen_bond_angstrom": 1.929, "share_of_its_oxygens_on_Si": 0.04, "share_of_its_oxygens_on_Hf": 0.59}, "Tm": {"effective_coordination_number": 5.23, "oxygen_bond_angstrom": 2.22, "share_of_its_oxygens_on_Si": 0.28, "share_of_its_oxygens_on_Hf": 0.44}}, "Si_O_Si_bridges": 44, "oxygens_on_one_Si": 8, "O_O_bonds": 0}, "structure_from_the_learned_potentials": {"cell_angstrom": [10.5, 10.5, 31.0], "elements": "O Si Si Si O O O Si O O O Si Si O Si O Si Si Si O Si O O Si O O O Si Si O O O O O Si O O Si O O Si O O O O Si O O Si O O O O Si O Si O O O Si Si O O Si O O O O O O O O O O O O O O O Hf O O O Hf O O O Hf O O Hf O Hf O O O O Hf O O O Hf O O Hf O O Hf Hf Hf O O O Hf O Hf O O O O O Hf Hf Hf Hf O O O Hf Hf O O Hf O O O Hf Hf Hf O Hf O O O Nb Tm Tm Nb O O O O O O O O O O Nb O O Tm O O O O Tm Tm O O Nb Nb O O O Nb O O O Tm", "tags": "001111000001101110010001101001100011101001111100110101001111100011011110122121111112121212212111211222211221211221212212121221111222122211212221111111111111111111111111111111111111", "positions_angstrom": [[3.377, 3.662, 5.931], [4.443, 4.417, 6.915], [7.25, 6.684, 9.078], [2.866, 0.322, 12.04], [6.622, 8.595, 16.017], [1.717, 7.189, 12.004], [4.053, 10.207, 8.38], [3.452, 9.07, 7.377], [10.32, 10.194, 5.745], [0.429, 7.787, 7.028], [9.6, 4.135, 7.243], [6.331, 9.883, 11.9], [4.744, 0.23, 9.735], [0.727, 4.237, 5.287], [3.719, 5.737, 14.413], [3.593, 10.254, 13.299], [1.065, 8.422, 11.151], [1.226, 7.245, 8.376], [0.24, 4.218, 8.361], [2.278, 5.431, 13.525], [5.361, 7.169, 6.859], [0.87, 9.965, 8.2], [9.397, 2.346, 5.254], [8.888, 8.912, 10.414], [0.659, 1.46, 9.965], [4.699, 8.564, 6.473], [7.773, 3.051, 10.876], [9.644, 3.925, 5.656], [10.428, 0.563, 8.875], [2.012, 9.656, 11.247], [9.206, 10.282, 9.62], [4.219, 6.012, 6.792], [7.773, 5.666, 7.887], [6.551, 6.678, 5.867], [1.18, 2.404, 11.179], [5.111, 3.35, 10.858], [9.895, 4.099, 9.718], [0.819, 9.331, 6.7], [3.221, 4.225, 20.056], [2.749, 7.837, 8.215], [1.814, 3.294, 6.134], [8.495, 7.754, 9.35], [3.7, 0.93, 10.754], [7.072, 0.695, 15.788], [6.948, 6.179, 14.648], [2.998, 6.155, 12.163], [6.019, 4.172, 6.522], [0.948, 5.666, 8.473], [6.352, 2.247, 10.789], [5.923, 1.353, 9.454], [9.992, 1.498, 7.621], [10.035, 8.658, 11.609], [1.41, 1.772, 5.724], [3.802, 3.981, 10.087], [2.364, 9.515, 6.249], [7.235, 5.285, 6.377], [8.872, 5.246, 12.087], [2.342, 3.339, 10.48], [0.705, 7.856, 9.722], [9.154, 3.933, 11.177], [4.987, 3.214, 15.31], [4.112, 3.984, 8.44], [5.928, 7.349, 8.387], [10.37, 1.303, 6.04], [6.801, 6.136, 10.505], [1.825, 1.526, 12.361], [1.483, 3.366, 7.732], [7.644, 8.996, 11.434], [5.341, 9.516, 10.638], [0.987, 8.626, 14.832], [3.507, 5.483, 10.796], [8.346, 4.826, 5.261], [1.509, 5.752, 18.445], [3.382, 5.293, 23.929], [10.38, 0.042, 23.926], [8.604, 3.896, 21.823], [6.88, 7.82, 23.738], [5.083, 1.457, 22.041], [1.512, 6.583, 21.924], [3.434, 8.142, 21.572], [5.082, 6.686, 22.077], [3.482, 1.672, 19.84], [1.655, 9.13, 21.846], [10.381, 3.819, 25.314], [5.111, 3.956, 21.735], [8.63, 2.525, 25.686], [5.629, 2.355, 18.154], [1.631, 1.155, 24.208], [10.393, 9.488, 20.138], [5.13, 7.777, 25.694], [3.382, 3.817, 25.311], [1.395, 0.134, 18.233], [5.133, 1.154, 24.208], [5.268, 7.502, 18.19], [10.438, 4.336, 20.167], [8.706, 1.404, 22.075], [3.38, 2.566, 23.725], [8.694, 0.132, 20.372], [3.359, 6.713, 20.068], [1.635, 4.965, 25.745], [3.381, 0.039, 23.922], [8.631, 6.411, 24.225], [1.63, 2.525, 25.679], [8.557, 5.341, 18.301], [6.911, 4.137, 17.852], [8.631, 10.222, 25.742], [10.382, 5.295, 23.933], [6.878, 8.04, 21.653], [10.38, 9.074, 25.321], [10.198, 6.681, 17.84], [5.764, 10.248, 17.991], [5.131, 2.524, 25.68], [10.374, 2.57, 23.727], [8.578, 5.386, 20.424], [5.132, 4.964, 25.744], [10.346, 8.104, 21.625], [10.372, 7.822, 23.739], [8.628, 7.778, 25.7], [6.854, 6.603, 20.203], [6.88, 2.568, 23.726], [8.823, 7.756, 13.788], [8.63, 1.158, 24.211], [6.868, 2.731, 21.605], [5.133, 6.406, 24.222], [6.882, 3.817, 25.313], [8.593, 9.2, 21.89], [1.836, 2.95, 18.112], [4.901, 4.83, 18.357], [1.632, 0.063, 20.226], [3.381, 9.073, 25.317], [6.883, 5.293, 23.93], [1.632, 10.22, 25.739], [10.381, 2.801, 21.62], [5.13, 10.22, 25.74], [1.628, 7.778, 25.692], [8.633, 4.966, 25.746], [5.112, 5.448, 20.367], [3.385, 2.757, 21.631], [6.881, 9.072, 25.32], [1.681, 1.404, 21.947], [1.631, 6.408, 24.222], [6.882, 0.04, 23.926], [3.379, 7.818, 23.737], [1.65, 3.956, 21.861], [7.152, 1.178, 17.464], [5.03, 10.224, 14.861], [5.134, 0.194, 20.14], [1.575, 5.364, 20.398], [9.801, 6.375, 15.824], [3.347, 9.528, 16.285], [3.768, 3.252, 16.44], [7.015, 1.344, 20.163], [10.394, 3.11, 11.889], [4.587, 4.409, 14.281], [7.104, 9.192, 19.881], [6.895, 4.118, 19.986], [4.968, 1.784, 14.679], [5.189, 9.187, 21.713], [3.644, 3.133, 18.292], [1.101, 8.106, 17.463], [0.596, 0.787, 15.932], [0.341, 6.917, 13.984], [10.321, 1.551, 20.009], [10.178, 6.824, 19.978], [3.408, 6.404, 15.806], [8.368, 2.705, 17.654], [3.139, 7.21, 17.736], [7.291, 6.68, 12.447], [4.262, 6.661, 13.086], [8.655, 6.658, 22.082], [1.502, 9.72, 16.308], [6.686, 8.572, 18.021], [6.358, 3.754, 16.012], [6.486, 1.03, 11.915], [3.315, 9.446, 19.946], [8.017, 7.378, 15.417], [6.095, 9.185, 13.305], [8.448, 7.808, 17.504], [8.596, 0.156, 18.212], [0.056, 1.743, 17.756]]}, "structure_after_r2SCAN": {"cell_angstrom": [10.5, 10.5, 31.0], "elements": "O Si Si Si O O O Si O O O Si Si O Si O Si Si Si O Si O O Si O O O Si Si O O O O O Si O O Si O O Si O O O O Si O O Si O O O O Si O Si O O O Si Si O O Si O O O O O O O O O O O O O O O Hf O O O Hf O O O Hf O O Hf O Hf O O O O Hf O O O Hf O O Hf O O Hf Hf Hf O O O Hf O Hf O O O O O Hf Hf Hf Hf O O O Hf Hf O O Hf O O O Hf Hf Hf O Hf O O O Nb Tm Tm Nb O O O O O O O O O O Nb O O Tm O O O O Tm Tm O O Nb Nb O O O Nb O O O Tm", "tags": "001111000001101110010001101001100011101001111100110101001111100011011110122121111112121212212111211222211221211221212212121221111222122211212221111111111111111111111111111111111111", "positions_angstrom": [[3.377, 3.662, 5.931], [4.443, 4.417, 6.915], [7.254, 6.679, 9.058], [2.821, 0.143, 11.948], [6.438, 7.428, 15.917], [1.796, 7.04, 11.924], [4.053, 10.207, 8.38], [3.452, 9.07, 7.377], [10.32, 10.194, 5.745], [0.429, 7.787, 7.028], [9.6, 4.135, 7.243], [6.347, 9.738, 11.814], [4.81, 0.175, 9.704], [0.727, 4.237, 5.287], [3.57, 5.064, 14.27], [3.418, 9.834, 13.137], [1.068, 8.287, 11.167], [1.226, 7.245, 8.376], [0.24, 4.218, 8.361], [2.206, 4.974, 13.216], [5.361, 7.169, 6.859], [0.87, 9.965, 8.2], [9.397, 2.346, 5.254], [8.966, 8.841, 10.442], [0.674, 1.481, 9.945], [4.699, 8.564, 6.473], [7.834, 2.949, 10.969], [9.644, 3.925, 5.656], [10.428, 0.563, 8.875], [1.915, 9.596, 11.079], [9.273, 10.242, 9.687], [4.219, 6.012, 6.792], [7.773, 5.666, 7.887], [6.551, 6.678, 5.867], [1.254, 2.344, 11.183], [5.173, 3.266, 10.854], [9.906, 4.025, 9.712], [0.819, 9.331, 6.7], [3.029, 2.889, 19.88], [2.749, 7.837, 8.215], [1.814, 3.294, 6.134], [8.482, 7.743, 9.353], [3.775, 0.789, 10.784], [6.836, -0.438, 15.649], [6.863, 5.385, 14.17], [3.007, 5.968, 12.098], [6.019, 4.172, 6.522], [0.948, 5.666, 8.473], [6.402, 2.15, 10.823], [5.985, 1.305, 9.456], [9.992, 1.498, 7.621], [10.046, 8.465, 11.675], [1.41, 1.772, 5.724], [3.875, 3.914, 10.073], [2.364, 9.515, 6.249], [7.235, 5.285, 6.377], [9.022, 5.212, 12.059], [2.433, 3.266, 10.513], [0.636, 7.816, 9.713], [9.213, 3.856, 11.179], [4.822, 2.526, 15.106], [4.112, 3.984, 8.44], [5.928, 7.349, 8.387], [10.37, 1.303, 6.04], [6.827, 6.046, 10.456], [1.865, 1.399, 12.336], [1.483, 3.366, 7.732], [7.738, 8.97, 11.474], [5.456, 9.411, 10.483], [0.898, 7.54, 14.64], [3.614, 5.433, 10.716], [8.346, 4.826, 5.261], [1.324, 4.48, 18.278], [3.186, 3.906, 23.748], [10.184, -1.345, 23.745], [8.422, 2.559, 21.638], [6.684, 6.433, 23.558], [4.903, 0.09, 21.865], [1.299, 5.209, 21.768], [3.228, 6.797, 21.42], [4.894, 5.334, 21.923], [3.318, 0.348, 19.655], [1.456, 7.775, 21.676], [10.186, 2.432, 25.134], [4.919, 2.589, 21.572], [8.434, 1.138, 25.505], [5.404, 1.178, 17.813], [1.435, -0.231, 24.027], [10.181, 8.164, 19.974], [4.934, 6.391, 25.513], [3.186, 2.43, 25.13], [1.148, -1.096, 18.076], [4.937, -0.232, 24.028], [5.073, 6.299, 18.104], [10.257, 2.986, 19.971], [8.483, 0.055, 21.893], [3.184, 1.179, 23.544], [8.487, -1.195, 20.199], [3.155, 5.353, 19.965], [1.439, 3.578, 25.564], [3.185, -1.348, 23.742], [8.435, 5.024, 24.045], [1.434, 1.138, 25.498], [8.421, 4.1, 18.12], [6.754, 2.981, 17.685], [8.435, 8.835, 25.561], [10.186, 3.908, 23.752], [6.687, 6.713, 21.482], [10.184, 7.688, 25.14], [10.061, 5.483, 17.626], [5.577, 9.03, 17.866], [4.935, 1.137, 25.5], [10.178, 1.183, 23.546], [8.417, 4.072, 20.244], [4.936, 3.577, 25.563], [10.146, 6.768, 21.456], [10.176, 6.435, 23.559], [8.432, 6.392, 25.52], [6.674, 5.288, 20.041], [6.684, 1.181, 23.545], [8.674, 7.23, 13.905], [8.434, -0.229, 24.03], [6.681, 1.398, 21.418], [4.937, 5.02, 24.041], [6.686, 2.43, 25.133], [8.399, 7.858, 21.734], [1.707, 1.651, 17.869], [4.718, 3.633, 18.244], [1.424, -1.276, 20.031], [3.185, 7.686, 25.137], [6.687, 3.906, 23.75], [1.436, 8.833, 25.558], [10.186, 1.466, 21.448], [4.934, 8.833, 25.559], [1.432, 6.392, 25.512], [8.437, 3.579, 25.565], [4.942, 4.107, 20.247], [3.196, 1.388, 21.427], [6.685, 7.686, 25.139], [1.49, 0.039, 21.764], [1.435, 5.021, 24.042], [6.686, -1.347, 23.745], [3.183, 6.431, 23.556], [1.459, 2.596, 21.682], [6.949, -0.047, 17.347], [4.786, 9.541, 14.692], [4.918, -1.16, 19.984], [1.382, 4.02, 20.231], [9.655, 5.286, 15.562], [3.13, 8.823, 16.006], [3.59, 2.398, 16.226], [6.804, 0.075, 19.921], [10.493, 3.098, 11.913], [4.332, 3.681, 14.062], [6.896, 7.917, 19.752], [6.711, 2.824, 19.822], [4.982, 1.101, 14.486], [4.97, 7.828, 21.55], [3.489, 1.95, 18.036], [0.957, 6.887, 17.278], [0.278, -0.397, 15.78], [0.06, 5.976, 13.609], [10.113, 0.238, 19.85], [10.015, 5.504, 19.806], [3.243, 5.505, 15.741], [8.132, 1.504, 17.434], [2.922, 5.981, 17.754], [7.043, 6.704, 12.394], [4.219, 6.223, 13.191], [8.476, 5.308, 21.907], [1.309, 8.608, 16.116], [6.498, 7.34, 17.851], [6.152, 3.128, 15.844], [6.489, 0.881, 11.913], [3.083, 8.053, 19.727], [7.915, 6.31, 15.289], [5.95, 8.752, 13.031], [8.297, 6.593, 17.406], [8.407, -1.086, 18.059], [-0.172, 0.54, 17.602]]}, "notes_on_the_results": {"known_limit": "Where our DFT code holds a lanthanide's 4f shell in the core, it uses pslibrary's PAW files with an added f projector. That projector was set by agreement with VASP, so a repeat in VASP isn't wholly independent. "}, "run_times": ["melt and quench of 2 cells with the learned potential PET-MAD, 64 runs (180 atoms): 2,581 to 5,042 s each on 4 vCPUs (AMD EPYC, Intel Xeon).", "r²SCAN relaxation in our DFT code, 128 runs (180 atoms): 157 to 736 s each on 16 vCPUs (AMD EPYC, Intel Xeon).", "HSE06 single point in our DFT code, 4 runs (180 atoms): 952 to 1,019 s each on 16 vCPUs (AMD EPYC)."]}